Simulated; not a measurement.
{"formula": "Tl2Zn(SO4)2·6H2O", "space_group": "P2_1/c", "property": "orbital make-up of the electronic states", "method": {"name": "r²SCAN, with Löwdin's projections of the states", "program": "our DFT code", "known_error": "In our tests on 61 crystals, our DFT code and VASP agreed within 0.05 eV on a centre and 1 point on a share nine times in ten, but another choice of orbitals often changes a share by 10 to 60% of itself, and typically moves a centre by 0.1 eV, or by 0.3 for an early metal's d and 0.7 for a metal's p."}, "notes": ["Our DFT code projects the states on free atoms' orbitals, made orthogonal by Löwdin's method, and our own script averages over energy, so counts and shares are approximate.", "A shell's centre is the mean energy of the middle 80% of its filled states, over all its element's atoms, and its marks are the means around their 10% and 90% points. Its count includes its share of the bonds, so a formally empty shell has one too.", "What a shell has below the lowest energy that is counted, as in the 2s bands of N, O and F, is left out, so its count can be short.", "In our tests against measurement (in arXiv:1505.05245 and arXiv:2007.11150), r²SCAN put the d states of Zn and Cd 1.6 to 3.2 eV too high.", "Energies are from the valence-band top, and states are counted down to −12 eV, or −17 for Tl 6s and Zn 3d. A shell may have gaps between its marks, so its centre is a mean and needn't be a level. Weight in a distant band can pull a mark far out, and the centre too.", "The shares of the highest filled and the lowest empty state are means over any states that are degenerate with them. Those within 0.3 eV can differ, since a flatter band nearby can outweigh that state.", "The rest of the states lies in shells that aren't named, such as most elements' outer s, or in no orbital, as between the atoms. Most metals' empty p shells aren't projected on, so their neighbours' counts and shares take in part of that weight.", "These states are calculated without spin–orbit coupling, which would split Tl 6p.", "The remaining notes are on the crystal's structure and ground state.", "The gap in r²SCAN is typically 20 to 30% too narrow, by our tests.", "With spin–orbit coupling a gap in r²SCAN is usually too narrow, so it needn't be nearer the real one than the gap without."], "caution": "The crystal's structure or ground state is in some doubt; see the notes after the results.", "values": {"filled_shells": {"Tl 6s": {"electrons_per_atom": 2.0, "centre_eV": -2.2, "lower_mark_eV": -4.2, "upper_mark_eV": -0.2}, "Tl 6p": {"electrons_per_atom": 0.4, "centre_eV": -2.91, "lower_mark_eV": -7.2, "upper_mark_eV": -0.9}, "Zn 3d": {"electrons_per_atom": 10.0, "centre_eV": -3.55, "lower_mark_eV": -5.1, "upper_mark_eV": -1.4}, "H 1s": {"electrons_per_atom": 0.4, "centre_eV": -7.09, "lower_mark_eV": -8.3, "upper_mark_eV": -4.2}, "S 3p": {"electrons_per_atom": 1.2, "centre_eV": -5.86, "lower_mark_eV": -7.2, "upper_mark_eV": -4.1}, "O 2p": {"electrons_per_atom": 5.0, "centre_eV": -3.25, "lower_mark_eV": -7.2, "upper_mark_eV": -0.4}}, "shares_within_0.3_eV_of_the_valence_band_top_percent": {"O 2p": 80, "Tl 6s": 16, "Zn 3d": 2, "the rest": 1}, "shares_within_0.3_eV_of_the_conduction_band_bottom_percent": {"Tl 6p": 76, "H 1s": 5, "O 2p": 4, "the rest": 15}, "shares_of_the_highest_filled_state_percent": {"O 2p": 76, "Tl 6s": 22, "Zn 3d": 1, "the rest": 1}, "shares_of_the_lowest_empty_state_percent": {"Tl 6p": 76, "H 1s": 5, "O 2p": 4, "the rest": 16}}, "structure": {"cell": {"a": 6.227, "b": 12.331, "c": 9.133, "beta": 105.96}, "sites": [["Tl", "4e", 0.3492, 0.1498, 0.6334], ["Zn", "2a", 0, 0, 0], ["H", "4e", 0.0048, 0.6886, 0.6472], ["H", "4e", 0.0711, 0.5982, 0.7729], ["H", "4e", 0.0917, 0.1253, 0.2483], ["H", "4e", 0.3209, 0.0925, 0.216], ["H", "4e", 0.3219, 0.6441, 0.5254], ["H", "4e", 0.3392, 0.5585, 0.4036], ["S", "4e", 0.2661, 0.6345, 0.0929], ["O", "4e", 0.0274, 0.1136, 0.8295], ["O", "4e", 0.0526, 0.6734, 0.1179], ["O", "4e", 0.1646, 0.1122, 0.1677], ["O", "4e", 0.2226, 0.5673, 0.9539], ["O", "4e", 0.3002, 0.5666, 0.4999], ["O", "4e", 0.3889, 0.5671, 0.225], ["O", "4e", 0.4077, 0.7289, 0.0805]], "relaxed_in": "r²SCAN", "starting_structure": "a calculated one from the Materials Project"}, "ground_state": {"method": "r²SCAN", "program": "our DFT code", "energy_above_hull_meV_per_atom": 0, "magnetic_order": "none"}, "notes_on_the_results": {"notes": ["The remaining notes are on the crystal's structure and ground state.", "The ground state's band edges weren't searched for again with spin–orbit coupling, so its gap with that may be too wide."]}, "run_times": {"this_property": ["Our DFT code, r²SCAN single point with density of states (62 atoms, 45 k-points, 350-point k-mesh for the density of states): 2.0 min on 16 vCPUs (AMD EPYC)."]}}